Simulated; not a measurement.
{"material": "amorphous Sb₂₄As₅Te₄₅.₄S₂₅.₆", "family": "chalcogenide glasses", "design": {"Ge": 0, "As": 5, "Sb": 24, "Si": 0, "Ga": 0, "chalcogens": {"Te": 64, "S": 36}}, "nominal_atomic_percent": {"Sb": 24, "As": 5, "Te": 45.44, "S": 25.56}, "method": "One small cell of this glass, which a learned potential quenched from the melt. r²SCAN-D3 in the DFT code relaxed the atoms without spin, in a cell whose volume the potential had set, and HSE06 was run on the result. A gap lies between a cell's highest filled and lowest empty levels at Γ. The gap without tail states leaves about four orbitals per hundred atoms out of each band. The formation energy is from the elements' crystals, with no correction. The quench is many orders of magnitude faster than any real melt's, and the glass has no hydrogen or pores, so a deposited film may be denser or lighter. This composition may crystallise or unmix when it is really melted. In tests r²SCAN-D3 lowered the potential's resting cells by 20 to 75 meV/atom, so the potential's structures are approximate. No glass with Sb and without Ge was compared with measurements. In such selenides this potential has given Sb four Se at 2.72 Å, where measured Ge–Ga–Sb–Se glasses have three at 2.58 Å, so this network may be its artefact.", "check_against_measurements": "None of these values has been checked against measurements.", "atoms_in_the_cell": {"As": 4, "S": 20, "Sb": 18, "Te": 35}, "shows_crystalline_order": false, "formation_energy_ev_per_atom": -0.049, "r2scan_gap_ev": 0.258, "r2scan_gap_without_tail_states_ev": 1.159, "hse06_gap_ev": 0.44, "hse06_gap_without_tail_states_ev": 1.481, "relaxation": {"converged": true, "steps": 22, "energy_change_ev": -3.385, "largest_force_left_ev_per_angstrom": 0.058}, "structure_from_the_learned_potential": {"cubic_cell_side_angstrom": 13.47, "positions_angstrom": {"As": [[7.064, 3.617, 3.251], [5.014, 3.393, 10.548], [12.621, 13.045, 7.46], [4.41, 0.968, 10.76]], "S": [[7.53, 13.148, 7.653], [10.243, 0.552, 5.371], [3.779, 11.272, 10.691], [9.821, 11.764, 12.499], [9.12, 5.816, 8.323], [10.291, 0.87, 9.301], [9.092, 8.462, 5.854], [7.061, 3.185, 9.581], [0.681, 12.434, 5.917], [7.123, 13.148, 3.95], [4.306, 13.286, 7.556], [10.424, 3.978, 0.595], [0.509, 2.813, 5.776], [1.968, 6.174, 6.03], [9.266, 0.649, 1.371], [10.264, 11.057, 3.32], [5.33, 10.381, 0.163], [9.616, 8.927, 10.309], [8.517, 8.615, 0.466], [11.744, 1.184, 12.218]], "Sb": [[9.042, 1.61, 7.269], [10.349, 8.602, 3.732], [0.395, 6.304, 4.025], [10.83, 7.161, 7.13], [4.009, 7.172, 5.046], [7.501, 10.713, 1.268], [11.379, 13.078, 0.584], [9.109, 12.194, 9.325], [6.024, 10.566, 11.303], [10.463, 9.406, 12.566], [6.319, 4.718, 13.104], [9.256, 6.464, 10.682], [12.772, 2.864, 7.861], [12.652, 3.09, 13.44], [2.217, 0.897, 6.22], [3.645, 11.05, 8.176], [10.153, 2.565, 2.643], [8.91, 11.91, 5.234]], "Te": [[6.576, 9.242, 3.557], [4.507, 3.8, 4.269], [5.566, 7.312, 7.714], [6.147, 1.027, 0.781], [0.209, 9.397, 9.187], [8.123, 4.528, 5.493], [6.348, 9.942, 7.804], [12.284, 6.787, 1.204], [13.38, 9.329, 1.513], [1.659, 11.967, 2.435], [13.004, 8.878, 4.92], [2.796, 9.797, 5.135], [1.381, 1.824, 9.586], [2.941, 7.182, 2.175], [13.404, 5.616, 8.642], [2.307, 4.887, 12.156], [3.552, 1.404, 13.272], [1.475, 12.55, 13.217], [6.321, 6.881, 11.275], [8.513, 3.416, 11.638], [2.857, 7.596, 12.176], [12.258, 5.729, 11.145], [12.945, 1.831, 2.538], [11.184, 5.253, 4.996], [11.068, 10.887, 7.508], [3.157, 0.723, 3.475], [3.516, 4.221, 8.509], [5.646, 3.321, 6.835], [0.516, 12.58, 9.695], [3.198, 4.514, 1.406], [7.415, 5.903, 2.015], [0.24, 10.022, 12.203], [5.216, 11.541, 4.296], [2.583, 7.898, 9.379], [6.841, 0.02, 11.594]]}}, "structure_relaxed_by_dft": {"cubic_cell_side_angstrom": 13.47, "positions_angstrom": {"As": [[6.84, 3.591, 3.145], [5.239, 3.452, 10.365], [12.635, 12.814, 7.475], [4.6, 1.015, 10.576]], "S": [[7.501, 13.115, 7.89], [10.065, 0.593, 5.461], [3.879, 11.351, 10.658], [9.916, 11.941, 12.431], [9.186, 5.942, 8.639], [10.389, 0.447, 9.494], [8.919, 8.342, 6.042], [7.361, 3.351, 9.665], [0.643, 12.66, 5.785], [6.917, 13.251, 3.86], [4.083, 13.188, 7.279], [10.479, 4.154, 0.689], [13.355, 2.745, 6.13], [1.935, 5.966, 5.905], [9.272, 0.756, 1.372], [10.062, 11.016, 3.296], [5.3, 10.379, 0.076], [10.087, 8.975, 10.585], [8.52, 8.787, 0.507], [12.126, 1.348, 12.329]], "Sb": [[9.115, 1.503, 7.606], [9.979, 8.534, 3.82], [0.038, 6.127, 4.182], [10.815, 7.188, 7.26], [3.749, 7.326, 4.953], [7.426, 10.809, 1.335], [11.376, 13.204, 0.588], [9.156, 11.832, 9.261], [6.165, 10.854, 11.321], [10.622, 9.596, 12.917], [6.359, 4.832, 13.024], [9.582, 6.542, 10.981], [12.478, 2.794, 8.344], [12.772, 3.282, 0.218], [1.968, 1.195, 6.497], [3.616, 10.965, 8.174], [10.027, 2.658, 2.698], [8.713, 11.984, 5.173]], "Te": [[6.421, 9.376, 3.555], [4.179, 3.851, 3.756], [5.388, 7.42, 7.617], [5.323, 0.88, 1.027], [0.29, 8.875, 8.776], [7.499, 4.485, 5.518], [6.29, 10.006, 7.596], [12.012, 6.93, 1.214], [0.182, 9.102, 1.825], [2.539, 11.78, 2.089], [12.705, 8.798, 4.846], [2.587, 9.821, 5.24], [1.292, 1.381, 9.327], [3.715, 7.486, 1.708], [13.3, 5.477, 8.796], [2.219, 5.471, 11.822], [3.251, 1.62, 12.805], [1.499, 12.241, 13.058], [6.615, 7.066, 11.345], [8.614, 3.448, 11.836], [3.63, 7.726, 12.261], [12.623, 6.032, 11.472], [12.796, 2.044, 2.799], [11.042, 5.172, 5.267], [10.958, 10.802, 7.208], [3.117, 1.177, 2.963], [4.158, 3.923, 7.995], [5.875, 2.4, 6.491], [0.677, 11.611, 9.36], [2.957, 4.833, 1.399], [7.523, 5.819, 1.953], [0.644, 9.626, 12.568], [5.053, 11.678, 4.43], [2.914, 7.865, 9.099], [6.796, 0.282, 11.81]]}}, "run_times": ["a learned potential's quench at 0.5 K/ps in LAMMPS, 4 melts to a run, 4 runs (399 to 401 atoms): 6,592 to 6,967 s each on 4 vCPUs (AMD EPYC).", "a learned potential's quench of 6 small cells in LAMMPS (82 atoms): 261 s on 4 vCPUs (AMD EPYC).", "r²SCAN-D3 relaxation, 6 runs (77 to 83 atoms): 145 to 732 s each on 16 vCPUs (AMD EPYC).", "r²SCAN-D3 single point, 6 runs (77 to 83 atoms): 9 to 30 s each on 16 vCPUs (AMD EPYC, Intel Xeon).", "HSE06 single point, 6 runs (77 to 83 atoms): 23 to 60 s each on 16 vCPUs (AMD EPYC, Intel Xeon)."]}